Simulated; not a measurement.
{"formula": "CrSe2", "space_group": "P-3m1", "property": "electric field gradients and quadrupole couplings", "method": {"name": "r²SCAN+rVV10", "program": "dft", "known_error": "In our tests on 74 crystals, none a known magnet or with a U, 83 quadrupole couplings lay typically 10% from the measured ones, but small ones can be far off, and in four salts with nearly degenerate d orbitals Fe's Mössbauer splittings were mostly 1.6 to 3 times too large."}, "notes": ["The gradients are for atoms at rest. Vzz is the tensor's principal value of largest size. A coupling is the size of eQVzz/h, for the isotope's tabulated quadrupole moment Q (Stone, IAEA, INDC(NDS)-0833, 2021).", "The gradients are those of the magnetic state, whose order, uneven filling of the orbitals or slight distortion can give a site a gradient or an asymmetry that the structure's symmetry forbids. Where it makes a site's atoms differ, the largest is given. An NQR line leaves out the hyperfine field of that order, which would split it.", "The remaining notes are on the crystal's structure and ground state.", "Without a U, r²SCAN+rVV10 can turn an insulating sulfide or selenide with moments into a metal, as r²SCAN did GaV₄S₈ in our tests, though most such metals had no gap in HSE06 either.", "r²SCAN+rVV10 can give a metal moments that are too large, or that the real one lacks, and can choose the wrong order.", "r²SCAN's large moments on Cr made several metals' volumes over 5% too large in our tests."], "caution": "Some of these results are doubtful; see the notes after them.", "structure": {"cell": {"a": 3.516, "c": 5.675}, "sites": [["Cr", "1a", 0, 0, 0], ["Se", "2d", "1/3", "2/3", 0.2528]], "relaxed_in": "r²SCAN+rVV10", "starting_structure": "a calculated one from the Materials Project"}, "values": {"sites": {"Cr": {"Vzz_1e21_V_per_m2": -1.03, "asymmetry": 0.0, "Vzz_axis": "along c", "isotope": "53Cr", "quadrupole_coupling_size_MHz": 3.75, "highest_NQR_line_MHz": 1.87}, "Se": {"Vzz_1e21_V_per_m2": -3.25, "asymmetry": 0.0}}}, "ground_state": {"method": "r²SCAN+rVV10", "program": "dft", "energy_above_hull_meV_per_atom": 43, "magnetic_order": "ferromagnetic"}, "notes_on_the_results": {"notes": ["By Löwdin's projections, Cr's d orbitals hold 4.85 electrons, and dxy + dx²−y² − (dxz + dyz)/2 − dz² is +0.02, with z along the axis of Vzz. These counts move charge from anions to cations, so they compare only between sites with like neighbours, and to about 0.03 electron. A positive imbalance makes Vzz more positive, but uneven p orbitals, which aren't counted, often outweigh it.", "At Se, a coarser mesh of k-points may change the gradient by up to a quarter, or by 0.04 × 10²¹ V/m² where it is small."]}, "run_times": {"this_property": ["r²SCAN+rVV10 single point with electric field gradients, 2 runs (3 atoms, spin-polarised): 34 s (20,480 k-points) and 40 s (7,935 k-points) on 16 vCPUs.", "r²SCAN+rVV10 single point (3 atoms, 3,600 k-points, spin-polarised): 16 s on 16 vCPUs (AMD EPYC).", "Together these used 24 vCPU-minutes."]}}